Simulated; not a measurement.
{"formula": "Ga4GeSb2Te", "space_group": "I-42m", "property": "point defect", "of": {"defect": "F on Te's site"}, "method": {"name": "r²SCAN+rVV10 supercell at one k-point, searched from several starting structures in PBEsol, corrected for its size, and set against HSE06's band edges", "program": "VASP 6.6.1, with our DFT code for the band edges and the permittivity, and pydefect 0.10.1 for the correction", "known_error": "Twenty donors' levels were 0.15 eV from measured ones on average, but the seven deeper than 0.1 eV were 0.4 off and the worst 1.4; formation energies were 0.5 eV off for Schottky and Frenkel pairs, nearly all in halides, and a like calculation of neutral oxygen vacancies was 0.8 eV off."}, "notes": ["Charges from +1 to −3 were calculated, in a supercell of 48 atoms whose images lie 11.3 Å apart. There, at one mean-value k-point, away from Γ, VASP relaxed 18 defect structures with PBEsol, and then, with r²SCAN+rVV10, the best at each charge that the defect held. A relaxation stops, often at its first step in the second functional, once it is predicted to gain under 4 meV more in the first or 8 meV in the second, and that gain is counted. One that runs out of steps may have up to 50 meV left. The size correction (after Kumagai and Oba) uses a static permittivity of 16.1 to 16.5 by axis.", "F₂ is taken as no richer than at 1000 K and 1 bar, and all else is at 0 K.", "The remaining notes are on the crystal's structure and ground state.", "The ground state's two gaps alone don't show whether spin–orbit coupling has inverted the bands.", "Without spin–orbit coupling, a narrow gap in r²SCAN+rVV10 of a compound of Sb, Te, Hg or Tl can be too wide as well as too narrow.", "With spin–orbit coupling a gap in r²SCAN+rVV10 is usually too narrow, unless the bands are inverted, so it needn't be nearer the real one than the gap without."], "caution": "Some of these results are doubtful; see the notes after them.", "structure": {"cell": {"a": 6.022, "c": 12.047}, "sites": [["Ga", "8i", 0.228, 0.228, 0.1223], ["Ge", "2a", 0, 0, 0], ["Sb", "4d", 0, 0.5, 0.25], ["Te", "2b", 0, 0, 0.5]], "relaxed_in": "r²SCAN+rVV10", "starting_structure": "a calculated one, made by putting other elements into a structure from the Materials Project or the Crystallography Open Database and relaxing it with the learned potential PET-OMat"}, "values": {"host_band_gap_eV": 0.91, "stable_charges": [1, -1, -3], "transition_levels": [{"charges": "+1/-1", "above_valence_band_eV": 0.41, "below_conduction_band_eV": 0.5}, {"charges": "-1/-3", "above_valence_band_eV": 0.86, "below_conduction_band_eV": 0.05}], "formation_energy_with_fermi_level_at_valence_band_top_eV": {"+1": 1.79, "0": 2.4, "-1": 2.61, "-2": 3.72, "-3": 4.33}, "formation_energy_with_fermi_level_in_mid_gap_eV": 2.16, "growth_for_these_energies": {"favours_the_defect": "most", "chemical_potentials_from_elements_at_0_K_eV": {"F": -3.93, "Te": -0.9}, "in_equilibrium_with": ["the phases into which the crystal would decompose, in its place", "elemental Ga", "elemental Ge", "solid Ga₂GeTe from Alexandria", "solid GaF₃ from the Materials Project"]}, "capture_of_a_carrier": {"charge_before": 0, "captures": "hole", "zero_phonon_line_eV": 0.61, "relaxation_energy_eV": 0.27, "mean_phonon_energy_meV": 13, "huang_rhys_factor": 20.2, "classical_barrier_to_nonradiative_capture_eV": 0.1, "emission_peak_if_radiative_eV": 0.33, "emission_width_at_300_K_eV": 0.28}}, "ground_state": {"method": "r²SCAN+rVV10", "program": "our DFT code", "energy_above_hull_meV_per_atom": 5, "magnetic_order": "none"}, "notes_on_the_results": {"notes": ["Aligned by the mean electrostatic potential, HSE06's valence-band top lies 0.13 eV below r²SCAN+rVV10's, and its conduction-band bottom 0.23 eV above r²SCAN+rVV10's, whose gap is 0.55 eV with the supercell's settings. These values leave out spin–orbit coupling, which narrows the ground state's gap by 0.19 eV. Unless it is said below, a deep level stays put while those edges move, so its depth changes by that edge's shift.", "The level (+1/−1) takes more than one electron at once (negative U), and there the charge 0 lies 0.19 eV higher. The level (−1/−3) takes more than one electron at once (negative U), and there the charge −2 lies 0.25 eV higher.", "At a charge of +1, it has 2 Ga at 2.03 to 2.08 Å, where Te had 4 Ga at 2.75 Å (of which 2 Ga are now 3.74 to 3.84 Å away), and lies 1.0 Å off the site. At a charge of −1, it has 2 Ga at 2.06 Å, where Te had 4 Ga at 2.75 Å (of which 2 Ga are now 3.17 to 3.22 Å away), and lies 1.3 Å off the site, and 2 Ga atoms have moved 0.8 Å towards the defect's site. At a charge of −3, it has 2 Ga at 1.96 to 1.99 Å, where Te had 4 Ga at 2.75 Å (of which 2 Ga are now 3.54 Å away), and lies 1.3 Å off the site, and one Ga atom has moved 2.7 Å towards the defect's site.", "These energies put the crystal 5 meV per atom above its competing phases of other formulas, which is within the functional's error, so it is taken as level with them, which narrows the chemical potentials' range or fixes them.", "At a charge of 0 the defect can capture a hole from the valence-band top, which frees 0.61 eV. The atoms then move, by 4.9 amu^½ Å in mass-weighted distance, and give 0.27 eV to phonons, so the emission peaks at 0.33 eV. Of that relaxation, 0.02 eV is the correction for the cell's size, mostly for the ions' polarisation beyond it. The motion and its forces are only those within the cell. By the forces that set off that motion, the phonons' mean energy is 13 meV, and so the Huang–Rhys factor is 20. That makes the band 0.14 eV wide at half its height in the cold, and 0.28 eV at 300 K. The two states' parabolas cross 0.10 eV up, which is the classical barrier to capture without light. Any error in HSE06's gap passes into these energies. This capture is at the level (+1/0), 0.61 eV above the valence-band top and 0.30 eV below the conduction-band bottom. That isn't among the levels above, since the state at a charge of 0 misses being stable by 0.19 eV where it comes nearest. In that state, with one unpaired electron and 42% of the atoms' spin on two Ga, it has 2 Ga at 2.05 Å, where Te had 4 Ga at 2.75 Å (of which 2 Ga are now 3.47 Å away), and lies 1.0 Å off the site. Stiff modes rule the phonons' mean energy, so the Huang–Rhys factor is a lower bound. In our tests in GaN, this method's emission peaks were 0.15 to 0.9 eV too low.", "That near the conduction-band bottom, and at so high a charge, (−1/−3) may not lie in the gap at all, given the error of the correction for the cell's size.", "The level (−1/−3) lies inside r²SCAN's own conduction band, and would leave the gap if it moved with that edge to HSE06's. Only the nearest neighbours are listed, so longer bonds may be left out."]}, "run_times": {"this_property": ["Our DFT code, r²SCAN single point, 2 runs (8 atoms): 8 s (75 k-points) and 9 s (200 k-points) on 4 vCPUs (Intel Xeon).", "Our DFT code, r²SCAN single point with band energies, 3 runs (8 atoms, 5×5×5 k-mesh): from 9 s (bands at 4 k-points) to 20 s (bands at 70 k-points) on 4 vCPUs (Intel Xeon), summing to 39 s.", "Our DFT code, HSE06 single point with band energies (8 atoms, 75 k-points, bands at 1 k-point): 53 s on 16 vCPUs (AMD EPYC).", "Our DFT code, r²SCAN DFPT Γ-point phonons, permittivity and Born charges with their ground state (8 atoms, 200 k-points, further k-points of its own for the field's response): 2.4 min on 16 vCPUs (Intel Xeon).", "pydefect, finite-size charge corrections, 21 runs: 2 to 3 s each on 4 vCPUs (AMD EPYC), summing to 52 s.", "Its runs, timed or not, include those on the perfect crystal, and any on an element, but not those behind its hull of competing phases."]}}